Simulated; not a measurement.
{"formula": "AgAlTeSe", "space_group": "I2_12_12_1", "property": "point defect", "of": {"defect": "F on Te's site"}, "method": {"name": "HSE06 supercell at one k-point, with the atoms held where r²SCAN+rVV10 left them after a search in PBEsol, and corrected for its size", "program": "VASP 6.6.1, with our DFT code for the band gap and the permittivities, and pydefect 0.10.1 for the correction"}, "notes": ["Charges from +1 to −1 were calculated, in a supercell of 48 atoms whose images lie 11.4 Å apart. There, at one mean-value k-point, away from Γ, VASP relaxed eleven defect structures with PBEsol, and then, with r²SCAN+rVV10, the best at each charge that the defect held. A relaxation stops, often at its first step in the second functional, once it is predicted to gain under 4 meV more in the first or 8 meV in the second, and that gain is counted. One that runs out of steps may have up to 50 meV left. The size correction (after Kumagai and Oba) uses a static permittivity of 8.8 to 9.2 by axis.", "Only the nearest neighbours are listed, so longer bonds may be left out.", "The remaining notes are on the crystal's structure and ground state.", "r²SCAN+rVV10 puts Cu's and Ag's filled d levels too high, so such a compound's gap is typically 0.6 to 1.1 eV too narrow, and can close.", "With spin–orbit coupling a gap in r²SCAN+rVV10 is usually too narrow, so it needn't be nearer the real one than the gap without."], "structure": {"cell": {"a": 6.078, "b": 6.281, "c": 11.382}, "sites": [["Ag", "4c", 0, 0.25, 0.1107], ["Al", "4c", 0, 0.25, 0.6164], ["Te", "4a", 0.7328, 0, 0.25], ["Se", "4b", 0.25, 0.9593, 0]], "relaxed_in": "r²SCAN+rVV10", "starting_structure": "a calculated one, made by putting other elements into a structure from the Materials Project or the Crystallography Open Database and relaxing it with the learned potential PET-OMat"}, "values": {"host_band_gap_eV": 2.07, "stable_charges": [1, -1], "transition_levels": [{"charges": "+1/-1", "above_valence_band_eV": 1.37, "below_conduction_band_eV": 0.69}]}, "ground_state": {"method": "r²SCAN+rVV10", "program": "our DFT code", "energy_above_hull_meV_per_atom": 27, "magnetic_order": "none"}, "notes_on_the_results": {"notes": ["VASP then ran HSE06 on three of the defect's structures and on the perfect cell, with the atoms held. Those are the states that were stable in r²SCAN or might become so, and the hybrid hasn't tested any other charge. The valence-band top is the perfect cell's highest level, moved by r²SCAN's step from its k-point to the true top, and the gap of 2.1 eV is HSE06's by our DFT code. These values leave out spin–orbit coupling, which narrows the ground state's gap by 0.14 eV.", "As the Fermi level rises through the gap, the defect's charge goes from +1 to −1. (+1/−1) lies 1.37 eV above the valence-band top and 0.69 eV below the conduction-band bottom. It takes more than one electron at once (negative U), and there the charge 0 lies 0.26 eV higher.", "Counting from the valence-band top, the study from r²SCAN+rVV10's energies, in the same gap, has (+1/−1) at 1.30 eV.", "At a charge of +1, it has 2 Al at 1.87 Å, where Te had 2 Al at 2.60 Å and 2 Ag at 2.76 Å (of which 2 Ag are now 4.01 Å away), and lies 1.0 Å off the site. At a charge of −1, it has 1 Al at 1.68 Å and 1 Ag at 2.82 Å, where Te had 2 Al at 2.60 Å and 2 Ag at 2.76 Å (of which 1 Ag is now 3.04 Å away and 1 Al is now 3.36 Å away), and lies 1.3 Å off the site, and one Ag atom has moved 1.3 Å towards the defect's site."], "on_the_method": {"known_error": "Twenty donors' levels were 0.13 eV from measured ones on average, but the eight deeper than 0.1 eV were 0.3 off and the worst 1.2."}}, "run_times": {"this_property": ["Our DFT code, r²SCAN single point, 2 runs (8 atoms): 12 s (48 k-points) and 19 s (180 k-points) on 4 vCPUs (AMD EPYC).", "Our DFT code, r²SCAN single point with band energies, 2 runs (8 atoms, 48 k-points): 9 s (bands at 4 k-points) and 21 s (bands at 76 k-points) on 4 vCPUs (AMD EPYC).", "Our DFT code, HSE06 single point with band energies (8 atoms, 48 k-points, bands at 2 k-points): 57 s on 16 vCPUs (AMD EPYC).", "Our DFT code, r²SCAN single point with band energies (8 atoms, 5×5×5 k-mesh, bands at 4 k-points): 12 s on 4 vCPUs (AMD EPYC).", "Our DFT code, r²SCAN DFPT Γ-point phonons, permittivity and Born charges with their ground state (8 atoms, 72 k-points, 6×6×6 k-mesh for the density and further k-points of its own for the field's response): 56 s on 16 vCPUs (AMD EPYC).", "pydefect, finite-size charge corrections, 12 runs: 2 to 3 s each on 4 vCPUs (Intel Xeon), summing to 31 s.", "Its runs, timed or not, include those on the perfect crystal, and the semilocal search for the defect's structures."]}}